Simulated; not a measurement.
{"formula": "Rh2CuAl8", "space_group": "C2/m", "property": "plasma frequency and Fermi velocity", "method": {"name": "r²SCAN", "program": "The DFT code and BoltzTraP2 26.3.1", "known_error": "In our tests on 28 metals, its plasma frequencies missed the measured ones by 13% in the median and were mostly too high, most of all in the magnets Fe and FeSn, at 1.7 and 2.6 times the measured."}, "notes": ["BoltzTraP2 interpolated the bands from 2737 irreducible k-points. The sums over the Fermi surface are at 300 K, without spin–orbit coupling. The plasma frequency is Drude's, unscreened. All electrons are taken to have one mean free path λ, which isn't calculated. Correlations that make electrons heavier are left out."], "values": {"plasma_frequency_eV": 4.49, "rms_fermi_velocity_1e5_m_per_s": 6.6, "resistivity_times_mean_free_path_1e-16_ohm_m2": 17.4, "lowest_plasma_frequency_eV": 3.79, "highest_plasma_frequency_eV": 5.15, "resistivity_times_mean_free_path_along_best_axis_1e-16_ohm_m2": 14.0, "resistivity_times_mean_free_path_along_worst_axis_1e-16_ohm_m2": 23.6}, "structure": {"cell": {"a": 6.938, "b": 13.537, "c": 4.704, "beta": 131.96}, "sites": [["Rh", "4g", 0, 0.3391, 0], ["Cu", "2a", 0, 0, 0], ["Al", "4h", 0, 0.1034, 0.5], ["Al", "4i", 0.4237, 0, 0.6753], ["Al", "8j", 0.2463, 0.3225, 0.7528]], "relaxed_in": "r²SCAN", "starting_structure": "a calculated one from the Alexandria database"}, "ground_state": {"method": "r²SCAN", "program": "dft", "energy_above_hull_meV_per_atom": 87, "magnetic_order": "none"}, "notes_on_the_results": {"notes": ["The plasma frequency is 5.15 eV along b, 4.41 at 9° from c and 3.79 at 9° from the normal to the bc plane, with a root mean square of 4.49. On their own k-mesh, these sums have 0.26 states per eV and atom at the Fermi level.", "The resistivity times λ is 14.0 × 10⁻¹⁶ Ω m² along b, 17.1 at 8° from c and 23.6 at 8° from the normal to the bc plane, with a harmonic mean of 17.4."]}, "run_times": {"this_property": ["r²SCAN single point with band energies, 8 runs (11 atoms, 288 k-points): from 8 s (bands at 154 k-points) to 20 s (bands at 1,369 k-points) on 16 vCPUs (AMD EPYC), summing to 1.7 min.", "BoltzTraP2, band interpolation and Boltzmann transport, 4 runs (11 atoms, 6 bands): from 6 s (154 irreducible k-points) to 37 s (2,737 irreducible k-points) on 4 vCPUs (Intel Xeon), summing to 60 s.", "Together these used 31 vCPU-minutes."]}}